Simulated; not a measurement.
{"formula": "Cs2TeF7", "space_group": "C2/c", "property": "orbital make-up of the electronic states", "method": {"name": "r²SCAN, with Löwdin's projections of the states", "program": "our DFT code", "known_error": "In our tests on 61 crystals, our DFT code and VASP agreed within 0.05 eV on a centre and 1 point on a share nine times in ten, but another choice of orbitals often changes a share by 10 to 60% of itself, and typically moves a centre by 0.1 eV, or by 0.3 for an early metal's d and 0.7 for a metal's p."}, "notes": ["Our DFT code projects the states on free atoms' orbitals, made orthogonal by Löwdin's method, and our own script averages over energy, so counts and shares are approximate.", "A shell's centre is the mean energy of the middle 80% of its filled states, over all its element's atoms, and its marks are the means around their 10% and 90% points. Its count includes its share of the bonds, so a formally empty shell has one too.", "What a shell has below the lowest energy that is counted, as in the 2s bands of N, O and F, is left out, so its count can be short.", "Energies are from the valence-band top, and states are counted down to −12 eV, or −17 for Cs 5p and Te 5s. A shell may have gaps between its marks, so its centre is a mean and needn't be a level. Weight in a distant band can pull a mark far out, and the centre too.", "The shares of the highest filled and the lowest empty state are means over any states that are degenerate with them. Those within 0.3 eV can differ, since a flatter band nearby can outweigh that state.", "The rest of the states lies in shells that aren't named, such as most elements' outer s, or in no orbital, as between the atoms. Most metals' empty p shells aren't projected on, so their neighbours' counts and shares take in part of that weight.", "The empty d shell of Cs isn't projected on, so the other atoms' shares take in part of that weight.", "These states are calculated without spin–orbit coupling, which would split Cs 5p and Te 5p.", "The remaining notes are on the crystal's structure and ground state.", "r²SCAN can choose the wrong magnetic order, or give one to a crystal that really has none."], "caution": "The crystal's structure or ground state is in some doubt; see the notes after the results.", "values": {"filled_shells": {"Cs 5p": {"electrons_per_atom": 6.0, "centre_eV": -6.86, "lower_mark_eV": -7.3, "upper_mark_eV": -5.6}, "Te 5s": {"electrons_per_atom": 1.3, "centre_eV": -9.36, "lower_mark_eV": -11.7, "upper_mark_eV": 0.0}, "Te 5p": {"electrons_per_atom": 1.2, "centre_eV": -6.77, "lower_mark_eV": -7.4, "upper_mark_eV": -6.0}, "F 2p": {"electrons_per_atom": 5.6, "centre_eV": -4.07, "lower_mark_eV": -6.6, "upper_mark_eV": -2.8}}, "shares_within_0.3_eV_of_the_valence_band_top_percent": {"F 2p": 61, "Te 5s": 32, "Te 5p": 2, "the rest": 5}, "shares_within_0.3_eV_of_the_conduction_band_bottom_percent": {"F 2p": 60, "Te 5s": 34, "Te 5p": 1, "the rest": 5}, "shares_of_the_highest_filled_state_percent": {"F 2p": 61, "Te 5s": 34, "Te 5p": 2, "the rest": 3}, "shares_of_the_lowest_empty_state_percent": {"F 2p": 59, "Te 5s": 33, "Te 5p": 1, "the rest": 7}}, "structure": {"cell": {"a": 15.285, "b": 6.905, "c": 9.827, "beta": 132.34}, "sites": [["Cs", "8f", 0.1696, 0.0319, 0.2447], ["Te", "4e", 0, 0.5455, 0.25], ["F", "4e", 0, 0.8353, 0.25], ["F", "8f", 0.0741, 0.3798, 1.0038], ["F", "8f", 0.1002, 0.2997, 0.4111], ["F", "8f", 0.1542, 0.4028, 0.8197]], "relaxed_in": "r²SCAN", "starting_structure": "a calculated one from the Alexandria database"}, "ground_state": {"method": "r²SCAN", "program": "our DFT code", "energy_above_hull_meV_per_atom": 42, "magnetic_order": "antiferromagnetic", "kind_of_order_is_decided_in_this_method": false}, "notes_on_the_results": {"notes": ["The highest energy at which Cs 5p holds most of the states is −6.43 eV, with no empty range between that and the next filled states.", "The remaining notes are on the crystal's structure and ground state.", "The crystal's relaxation moved far from the starting structure.", "The magnetic order is undecided, since the lowest states are too close to rank with confidence.", "The gap depends on the order: in r²SCAN and on the same k-points, another state, with a net moment of 1.0 μB per formula unit, has a gap that is 0.26 eV narrower.", "Where a spin is spread over several atoms, as here, the gap in r²SCAN was typically about half of HSE06's in our tests.", "By the formula's charges, its Te has a partly filled s shell, so in the real crystal those ions may split into two valences, and have no moments. In our tests the lowest forms of BaBiO₃, SrBiO₃ and BiO₂ had two Bi sites and no moments."]}, "run_times": {"this_property": ["Our DFT code, r²SCAN single point with density of states (20 atoms, 5×5×5 k-mesh, 10×10×10 k-mesh for the density of states, spin-polarised): 5.3 min on 16 vCPUs (AMD EPYC)."]}}